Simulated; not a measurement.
{"series": "Permittivity and gap: Ruddlesden–Popper Ca₅M₄O₁₃, stress-free", "what_changes": "M", "about": "These values are gathered from the members' own records, and the series may have further members that aren't given here. A pair of members is compared in the methods that have both. The methods disagree on it if two put it in opposite orders, each by more than any stated margin, and it's otherwise too close to tell if one is within that margin. Signs are counted likewise. A percentage is null where the mean size is within the margin. Agreement between methods doesn't show that they're right.", "quantities": [{"quantity": "1000 over the mean static permittivity", "methods_and_checks": [{"for": ["Hf", "Sn", "Zr"], "about": "DFT in VASP at 0 K, in small ordered cells, from structures that the learned potential PET-MAD proposed. Each functional has its own relaxations. A ferroelectric cell's permittivity is that of one frozen domain. So a dopant or strain that makes it more polar can lower it here, and yet raise it at room temperature, by bringing the Curie point nearer. No such permittivity has a check against measurements. Of the checks against measurements that bear on such cells, r²SCAN+rVV10 passed 2 and missed none, as the members' records say."}, {"for": ["Ti"], "about": "DFT in VASP at 0 K, in small ordered cells, from structures that the learned potential PET-MAD proposed. Each functional has its own relaxations. A ferroelectric cell's permittivity is that of one frozen domain. So a dopant or strain that makes it more polar can lower it here, and yet raise it at room temperature, by bringing the Curie point nearer. No such permittivity has a check against measurements. Of the checks against measurements that bear on such cells, r²SCAN+rVV10 passed 2 and missed 2, as the members' records say."}], "members": [{"member": "Hf", "note": "By formal charges, its ions' shifts give a polarisation in µC/cm² of 7.6 in r²SCAN+rVV10, 7.9 in PBEsol and 8.3 in the LDA.", "r²SCAN+rVV10": 44.6, "PBEsol": 40.5, "LDA": 42.8}, {"member": "Sn", "note": "By formal charges, its ions' shifts give a polarisation in µC/cm² of 6.4 in r²SCAN+rVV10, 6.8 in PBEsol and 7 in the LDA.", "r²SCAN+rVV10": 68.6, "PBEsol": 61.7, "LDA": 65.6}, {"member": "Ti", "note": "By formal charges, its ions' shifts give a polarisation in µC/cm² of 6.2 in r²SCAN+rVV10, 7.1 in PBEsol and 7 in the LDA. Its own record lists a doubt.", "r²SCAN+rVV10": 5.8, "PBEsol": 3.3, "LDA": 10.1}, {"member": "Zr", "note": "By formal charges, its ions' shifts give a polarisation in µC/cm² of 8.4 in r²SCAN+rVV10, 8.5 in PBEsol and 8.9 in the LDA.", "r²SCAN+rVV10": 36.6, "PBEsol": 33.7, "LDA": 36.5}], "agreement": {"margin": 0.6, "all methods": {"on_each_member's_sign": {"agree": 4, "disagree": 0}, "on_each_pair's_order": {"agree": 6, "disagree": 0}}, "PBEsol against r²SCAN+rVV10": {"on_each_member's_sign": {"agree": 4, "disagree": 0}, "on_each_pair's_order": {"agree": 6, "disagree": 0}, "mean_difference": -4.1, "mean_absolute_difference_as_percent_of_the_mean_size": 10.5, "mean_absolute_difference_in_changes_between_members_as_percent_of_their_mean_size": 7.3}, "LDA against r²SCAN+rVV10": {"on_each_member's_sign": {"agree": 4, "disagree": 0}, "on_each_pair's_order": {"agree": 6, "disagree": 0}, "mean_difference": -0.15, "mean_absolute_difference_as_percent_of_the_mean_size": 5.9, "mean_absolute_difference_in_changes_between_members_as_percent_of_their_mean_size": 12.0}}}, {"quantity": "the permittivity between fields of ±1 MV/cm along the most polarisable axis", "methods_and_checks": [{"for": ["Hf", "Sn", "Zr"], "about": "DFT in VASP at 0 K, in small ordered cells, from structures that the learned potential PET-MAD proposed. Each functional has its own relaxations. For such cells it has no check against measurements."}, {"for": ["Ti"], "about": "DFT in VASP at 0 K, in small ordered cells, from structures that the learned potential PET-MAD proposed. Each functional has its own relaxations. Of the checks against measurements that bear on such cells, r²SCAN+rVV10 passed none and missed 1, as the members' records say."}], "members": [{"member": "Hf", "r²SCAN+rVV10": 22.7, "PBEsol": 25.7, "LDA": 24.7}, {"member": "Sn", "r²SCAN+rVV10": 15.9, "PBEsol": 18.5, "LDA": 17.5}, {"member": "Ti", "note": "Its own record lists a doubt.", "r²SCAN+rVV10": 136.0, "PBEsol": 149.0, "LDA": 107.0}, {"member": "Zr", "r²SCAN+rVV10": 27.7, "PBEsol": 30.7, "LDA": 29.1}], "agreement": {"margin": 3.2, "all methods": {"on_each_member's_sign": {"agree": 4, "disagree": 0}, "on_each_pair's_order": {"agree": 6, "disagree": 0}}, "PBEsol against r²SCAN+rVV10": {"on_each_member's_sign": {"agree": 4, "disagree": 0}, "on_each_pair's_order": {"agree": 6, "disagree": 0}, "mean_difference": 5.4, "mean_absolute_difference_as_percent_of_the_mean_size": 10.7, "mean_absolute_difference_in_changes_between_members_as_percent_of_their_mean_size": 8.5}, "LDA against r²SCAN+rVV10": {"on_each_member's_sign": {"agree": 4, "disagree": 0}, "on_each_pair's_order": {"agree": 6, "disagree": 0}, "mean_difference": -6.0, "mean_absolute_difference_as_percent_of_the_mean_size": 16.8, "mean_absolute_difference_in_changes_between_members_as_percent_of_their_mean_size": 25.5}}}, {"quantity": "the gap, in eV", "methods_and_checks": ["DFT in VASP at 0 K, in small ordered cells, from structures that the learned potential PET-MAD proposed. Each functional has its own relaxations, but for the hybrids and any G₀W₀, which are on the r²SCAN+rVV10 structures. Of the checks against measurements that bear on such cells, HSE06 passed 1 and missed none, as the members' records say."], "members": [{"member": "Hf", "r²SCAN+rVV10": 5.09, "PBEsol": 4.49, "LDA": 4.46, "HSE06": 6.22, "dielectric-dependent hybrid": 6.81}, {"member": "Sn", "r²SCAN+rVV10": 3.36, "PBEsol": 2.64, "LDA": 2.9, "HSE06": 4.35, "dielectric-dependent hybrid": 4.95}, {"member": "Ti", "note": "Its own record lists a doubt.", "r²SCAN+rVV10": 2.85, "PBEsol": 2.49, "LDA": 2.44, "HSE06": 4.01, "dielectric-dependent hybrid": 4.02}, {"member": "Zr", "r²SCAN+rVV10": 4.61, "PBEsol": 4.06, "LDA": 4.08, "HSE06": 5.72, "dielectric-dependent hybrid": 6.2}], "agreement": {"margin": 0.02, "all methods": {"on_each_member's_sign": {"agree": 4, "disagree": 0}, "on_each_pair's_order": {"agree": 6, "disagree": 0}}, "PBEsol against r²SCAN+rVV10": {"on_each_member's_sign": {"agree": 4, "disagree": 0}, "on_each_pair's_order": {"agree": 6, "disagree": 0}, "mean_difference": -0.557, "mean_absolute_difference_as_percent_of_the_mean_size": 14.0, "mean_absolute_difference_in_changes_between_members_as_percent_of_their_mean_size": 14.2}, "LDA against r²SCAN+rVV10": {"on_each_member's_sign": {"agree": 4, "disagree": 0}, "on_each_pair's_order": {"agree": 6, "disagree": 0}, "mean_difference": -0.508, "mean_absolute_difference_as_percent_of_the_mean_size": 12.8, "mean_absolute_difference_in_changes_between_members_as_percent_of_their_mean_size": 9.2}, "HSE06 against r²SCAN+rVV10": {"on_each_member's_sign": {"agree": 4, "disagree": 0}, "on_each_pair's_order": {"agree": 6, "disagree": 0}, "mean_difference": 1.1, "mean_absolute_difference_as_percent_of_the_mean_size": 27.6, "mean_absolute_difference_in_changes_between_members_as_percent_of_their_mean_size": 6.6}, "dielectric-dependent hybrid against r²SCAN+rVV10": {"on_each_member's_sign": {"agree": 4, "disagree": 0}, "on_each_pair's_order": {"agree": 6, "disagree": 0}, "mean_difference": 1.52, "mean_absolute_difference_as_percent_of_the_mean_size": 38.2, "mean_absolute_difference_in_changes_between_members_as_percent_of_their_mean_size": 20.7}}}]}